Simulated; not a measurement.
{"formula": "Ba5SeS4", "space_group": "Immm", "property": "Bader charges", "method": {"name": "r²SCAN+rVV10, with Bader's analysis of the density", "program": "our DFT code", "known_error": "In our tests on over 100 crystals, our DFT code's and VASP's mean charges of an element differed by 0.01 e in the median, and by about 0.3 e at most, in perchlorates, where our DFT code's match a calculation with all the electrons."}, "notes": ["A Bader charge is not an oxidation state: in a salt it's usually smaller, and in an alloy it also counts how the atoms share the space.", "Our own script averages the atoms' charges, and gives any maximum of the density on a bond between two like atoms of a non-metal or metalloid to those atoms.", "The remaining notes are on the crystal's structure and ground state.", "The gap in r²SCAN+rVV10 is typically 20 to 30% too narrow, by our tests."], "structure": {"cell": {"a": 4.548, "b": 6.44, "c": 22.755}, "sites": [["Ba", "2a", 0, 0, 0], ["Ba", "4i", 0, 0, 0.1993], ["Ba", "4i", 0, 0, 0.3964], ["Se", "2d", 0.5, 0, 0.5], ["S", "4j", 0.5, 0, 0.1005], ["S", "4j", 0.5, 0, 0.2984]], "relaxed_in": "r²SCAN+rVV10", "starting_structure": "a calculated one from the Alexandria database"}, "values": {"mean_charges_e": {"Ba": 1.46, "Se": -1.43, "S": -1.47}, "mean_basin_volumes_Å3": {"Ba": 27.9, "Se": 41.7, "S": 38.0}}, "ground_state": {"method": "r²SCAN+rVV10", "program": "our DFT code", "energy_above_hull_meV_per_atom": 4, "magnetic_order": "none"}, "run_times": {"this_property": ["Our DFT code, r²SCAN+rVV10 single point with Bader charges (10 atoms, 120 k-points): 26 s on 4 vCPUs (AMD EPYC)."]}}